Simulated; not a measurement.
{"formula": "FeNi2CuN", "space_group": "P4/mmm", "property": "orbital make-up of the electronic states", "method": {"name": "r²SCAN, with Löwdin's projections of the states", "program": "our DFT code", "known_error": "In our tests on 61 crystals, our DFT code and VASP agreed within 0.05 eV on a centre and 1 point on a share nine times in ten, but another choice of orbitals often changes a share by 10 to 60% of itself, and typically moves a centre by 0.1 eV, or by 0.3 for an early metal's d and 0.7 for a metal's p."}, "notes": ["Our DFT code projects the states on free atoms' orbitals, made orthogonal by Löwdin's method, and our own script averages over energy, so counts and shares are approximate.", "A shell's centre is the mean energy of the middle 80% of its filled states, over all its element's atoms, and its marks are the means around their 10% and 90% points. Its count includes its share of the bonds, so a formally empty shell has one too.", "What a shell has below the lowest energy that is counted, as in the 2s bands of N, O and F, is left out, so its count can be short.", "Energies are from the Fermi level, and states are counted down to −12 eV. A shell may have gaps between its marks, so its centre is a mean and needn't be a level. Weight in a distant band can pull a mark far out, and the centre too.", "Densities of states are of both spins, and are converged to about 5%, except beside narrow peaks and in dips. Those at the Fermi level are averaged over about 0.1 eV, so beside a steep edge they take in its tail.", "The rest of the states lies in shells that aren't named, such as most elements' outer s, or in no orbital, as between the atoms. Most metals' empty p shells aren't projected on, so their neighbours' counts and shares take in part of that weight.", "The remaining notes are on the crystal's structure and ground state.", "r²SCAN can give a metal moments that are too large, or that the real one lacks, and can choose the wrong order."], "caution": "The crystal's structure or ground state is in some doubt; see the notes after the results.", "values": {"filled_shells": {"Fe 3d": {"electrons_per_atom": 6.5, "centre_eV": -3.12, "lower_mark_eV": -5.9, "upper_mark_eV": -0.7}, "Ni 3d": {"electrons_per_atom": 8.8, "centre_eV": -1.9, "lower_mark_eV": -4.4, "upper_mark_eV": -0.6}, "Cu 3d": {"electrons_per_atom": 9.8, "centre_eV": -2.66, "lower_mark_eV": -3.7, "upper_mark_eV": -1.3}, "N 2p": {"electrons_per_atom": 4.3, "centre_eV": -6.94, "lower_mark_eV": -8.4, "upper_mark_eV": -3.0}}, "states_at_the_fermi_level_per_eV_per_atom": 0.53, "mean_states_per_eV_per_atom_in_ranges_from_the_fermi_level": {"−1.5 to 0 eV": 1.41, "−0.3 to 0 eV": 0.82, "0 to 0.3 eV": 0.38, "0 to 1.5 eV": 0.49}, "shares_at_the_fermi_level_percent": {"Ni 3d": 58, "Fe 3d": 19, "N 2p": 6, "Cu 3d": 5, "the rest": 12}, "states_at_the_fermi_level_per_eV_per_atom_of_its_element": {"Fe 3d": 0.51, "Ni 3d": 0.76, "Cu 3d": 0.13, "N 2p": 0.16}}, "structure": {"cell": {"a": 3.726, "c": 3.762}, "sites": [["Fe", "1a", 0, 0, 0], ["Ni", "2e", 0, 0.5, 0.5], ["Cu", "1c", 0.5, 0.5, 0], ["N", "1b", 0, 0, 0.5]], "relaxed_in": "r²SCAN", "starting_structure": "a calculated one from the Alexandria database"}, "ground_state": {"method": "r²SCAN", "program": "our DFT code", "energy_above_hull_meV_per_atom": 55, "magnetic_order": "antiferromagnetic", "kind_of_order_is_decided_in_this_method": false}, "notes_on_the_results": {"notes": ["Within 1.5 eV of the Fermi level the density of states, per eV and atom and averaged over about 0.1 eV, is highest (2.31) at the lower end of that range. Within 1.5 eV of the Fermi level it is lowest (0.28) at the upper end of that range.", "The remaining notes are on the crystal's structure and ground state.", "The magnetic order is undecided, since the lowest states are too close to rank with confidence."]}, "run_times": {"this_property": ["Our DFT code, r²SCAN single point with density of states (10 atoms, 490 k-points, 3,042-point k-mesh for the density of states, spin-polarised): 27 s on 16 vCPUs (AMD EPYC)."]}}